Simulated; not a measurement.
{"formula": "C5H11N2O5P", "space_group": "P-1", "property": "Bader charges", "method": {"name": "r²SCAN+rVV10, with Bader's analysis of the density", "program": "our DFT code", "known_error": "In our tests on over 100 crystals, our DFT code's and VASP's mean charges of an element differed by 0.01 e in the median, and by about 0.3 e at most, in perchlorates, where our DFT code's match a calculation with all the electrons."}, "notes": ["Sites are numbered by element in the order of the structure's list, and are given only where an element's atoms differ by 0.05 e or more.", "A Bader charge is not an oxidation state: in a salt it's usually smaller, and in an alloy it also counts how the atoms share the space.", "Our own script averages the atoms' charges, and gives any maximum of the density on a bond between two like atoms of a non-metal or metalloid to those atoms.", "The remaining notes are on the crystal's structure and ground state.", "In a crystal of molecules, the gap in r²SCAN+rVV10 was typically 35 to 45% narrower than by G₀W₀ in our tests."], "structure": {"cell": {"a": 7.135, "b": 7.724, "c": 8.795, "alpha": 78.44, "beta": 72.47, "gamma": 68.8}, "sites": [["C", "2i", 0.0648, 0.1968, 0.0308], ["C", "2i", 0.1819, 0.0261, 0.0859], ["C", "2i", 0.2543, 0.1489, 0.7648], ["C", "2i", 0.3419, 0.9078, 0.9761], ["C", "2i", 0.3758, 0.9763, 0.8117], ["H", "2i", 0.0024, 0.3823, 0.8326], ["H", "2i", 0.0616, 0.7096, 0.8901], ["H", "2i", 0.1264, 0.3534, 0.3149], ["H", "2i", 0.1506, 0.982, 0.2133], ["H", "2i", 0.1725, 1.025, 0.4862], ["H", "2i", 0.2434, 0.4979, 0.2881], ["H", "2i", 0.2725, 0.207, 0.6408], ["H", "2i", 0.4222, 0.5171, 0.6495], ["H", "2i", 0.434, 0.6953, 0.1439], ["H", "2i", 0.4183, 0.3356, 0.056], ["H", "2i", 0.496, 0.8925, 0.7225], ["P", "2i", 0.2205, 0.7241, 0.5074], ["O", "2i", 0.0114, 0.2203, 0.4694], ["O", "2i", 0.1899, 0.4358, 0.2311], ["O", "2i", 0.2733, 0.6022, 0.6651], ["O", "2i", 0.2875, 0.9013, 0.4893], ["O", "2i", 0.3516, 0.6132, 0.3654], ["N", "2i", 0.1011, 0.2564, 0.8729], ["N", "2i", 0.4558, 0.7376, 0.0246]], "relaxed_in": "r²SCAN+rVV10", "starting_structure": "a measured one from the Crystallography Open Database"}, "values": {"mean_charges_e": {"C": 0.32, "H": 0.42, "P": 3.87, "O": -1.47, "N": -1.36}, "charges_of_unlike_sites_e": {"C1": 0.46, "C2": 0.02, "C3": 0.48, "C4": 0.58, "C5": 0.04, "H1": 0.54, "H2": 0.15, "H3": 0.64, "H4": 0.09, "H5": 0.67, "H6": 0.63, "H7": 0.13, "H8": 0.66, "H9": 0.49, "H10": 0.5, "H11": 0.11, "O1": -1.54, "O2": -1.28, "O3": -1.48, "O4": -1.49, "O5": -1.54, "N1": -1.39, "N2": -1.33}, "mean_basin_volumes_Å3": {"C": 9.7, "H": 3.5, "P": 2.9, "O": 18.0, "N": 15.7}}, "ground_state": {"method": "r²SCAN+rVV10", "program": "our DFT code", "energy_above_hull_meV_per_atom": 112, "magnetic_order": "none"}, "run_times": {"this_property": ["Our DFT code, r²SCAN+rVV10 single point with Bader charges (48 atoms, 100 k-points): 28 s on 16 vCPUs (AMD EPYC)."]}}